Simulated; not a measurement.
{"property": "formation energy and charge levels of a defect in a 2D semiconductor or insulator", "host": "monolayer HfS₂ (1T)", "formula": "HfS2", "defect": "Cl on a site of S beside Cl on a site of S across the layer", "symbol": "Cl_S–Cl_S(across)", "series": ["Atoms on a site of S, beside another of the same across the layer, in monolayer HfS₂, with what is put in changing", "Monolayers with Cl on the site of an anion beside Cl on the site of an anion across the layer, with the host changing"], "method": "Plane-wave PAW DFT in our DFT code, on a free-standing monolayer that repeats only in its plane, with no symmetry and no vibrations. r²SCAN+rVV10 made 58 rough relaxations in a cell of 36 sites at one k-point, from different sites, remade bonds, random moves and net spins, and from the lowest neutral shapes among 120 relaxations in a learned potential. The search had no starts from the learned potential PET-MAD. In 3,051 other cases its starts gave a neutral form over 0.1 eV (4% of a typical gap) below the other first starts' in 1.0%, and such a form of another defect in 2.4%. That test covered only neutral states. r²SCAN+rVV10 relaxed the lowest few at each charge in the main cell of 108 sites at Γ, and HSE06, which has no dispersion here, relaxed the lowest few of those, and each charge's shape at the next. r²SCAN+rVV10 also tried HSE06's lowest. rev-vdW-DF2 relaxed only r²SCAN+rVV10's lowest, or failing that HSE06's. Each of these three functionals has its own lattice, which is held. Forces were brought under 0.025 eV/Å. The charges from −2 to +2 were tried. The screened hybrid is a single point on HSE06's structure. It is r²SCAN with a share of exact exchange that follows the sheet's calculated screening, from 10% at short range to 100% at long range. Spin–orbit coupling is only in the values that name it, which are single points with any moment along the normal. Each listed charge's lowest state in the main cell was tested by our DFT code's search for lower electronic states. A charged cell is corrected to a lone defect by our own form of the dielectric-slab correction (after Komsa and others, Phys. Rev. X 4, 031044), with r²SCAN+rVV10's static polarisabilities and the far atoms' potentials.", "lab_check_and_known_error": "This kind missed its lab check for levels, sites and ionisation energies, and passed it for the type of doping. The levels were measured by tunnelling in Mo and W dichalcogenides on substrates, while these sheets are free, and are themselves uncertain by 0.1 to 0.35 eV. With spin–orbit shifts added, HSE06's one-electron levels missed 21 measured depths by 0.30 eV on average (14% of the gap, against a mark of 10%), mostly by being shallower, and ordered 87% of clearly different pairs rightly. Its charge transition levels missed 12 by 0.29 eV (15%), the screened hybrid's by 0.27 (14%), and both ordered only 55% rightly. HSE06 had the measured type of doping in 24 of 26 cases, and the site, shape or spin in 10 of 14, some of them measured on thicker crystals, and two hosts' ionisation energies missed by 3% on average. Before doubtful measurements were set aside those were 25 of 29, 10 of 15 and, for three hosts, 6%. No formation energy was checked against a measurement. In r²SCAN+rVV10, and mostly in Mo and W dichalcogenides, a cell about twice as large moved formation energies and levels by 0.02 eV on average (under 1% of the mean energy or gap), though a shallow carrier's can move by 0.2. In that functional VASP repeated 49 formation energies to 0.02 eV on average (0.7% of their mean size), and 99 levels to under 0.01 eV (0.3% of the gap). In 59 cases from across this kind, a search with three times the starts found an HSE06 state that was over 0.1 eV lower (4% of a typical gap) at 10 of 195 charges, by up to 0.85 eV, though at none in a Mo or W dichalcogenide.", "definitions": "A defect counts as named while its guests stay near their sites and no other atom leaves its own by most of a bond. Other defects of the same atoms, such as swaps, weren't searched in full. Charge transition levels are thermodynamic, between the lowest shapes and spins found at each charge, and include the weakly screened energy of charging a sheet in vacuum. Of the band gaps, only the screened hybrid's and G₀W₀'s have that energy too, so a level just beyond another method's edge (a negative depth) can be inside a free sheet's gap. The screened hybrid's depths can be a few tenths of an eV too large, as its gap is mostly wider than G₀W₀'s and lacks spin–orbit coupling. A substrate or a dielectric would narrow the gap, and make donors and acceptors shallower. A carrier spreads over the cell if its mean weight on the outer half of the atoms is over 60% of that on all. A charge that is only such a carrier isn't counted, and a method that doesn't hold a charge has no value for its levels. A defect that is positive at mid-gap acts as a donor, and one that is negative as an acceptor, while a neutral one may still be a deep trap. There two charges are given where a level lies within 0.1 eV, and a neutral defect's spread carrier counts as given up. The screening length is 2π times the in-plane polarisability. One-electron levels are Kohn–Sham eigenvalues above that method's valence band, aligned by the far atoms with no charge correction. They're among the ten bands on either side of the last filled one, less those that spread over the cell. Without spin or spin–orbit coupling each holds two electrons. HSE06's solid reservoirs have r²SCAN+rVV10's cells, which are scaled to its own minimum unless they hold layers, chains or molecules. In a limit that is rich in one of the host's elements, the monolayer sets the other's, and no further compound is considered. A method in which the monolayer is unstable against its elements has no such limits. Heights count from the bent sheet, and nearest atoms are in Å from the defect's middle, with z along the normal. Moments are Hirshfeld's. A small v is a vacancy.", "notes": ["Cl_S–Cl_S(across)(0) has another spin within 0.05 eV in HSE06, so its spin is undecided.", "At the charge -1, r²SCAN+rVV10 didn't hold a further electron at the defect.", "At the charge -2, r²SCAN+rVV10 didn't hold a further electron at the defect."], "host_values": {"lattice_constants_Å": {"HSE06": [3.649], "r²SCAN+rVV10": [3.633], "rev-vdW-DF2": [3.629]}, "bonds_in_HSE06_Å": {"Hf–S": [2.55]}, "band_gap_eV": {"HSE06": 2.18, "screened hybrid": 3.05, "r²SCAN+rVV10": 1.63, "rev-vdW-DF2": 1.22, "r²SCAN+rVV10 with spin–orbit coupling": 1.56, "G₀W₀ from r²SCAN, on HSE06's structure": 3.04}, "valence_band_from_the_vacuum_eV": {"HSE06": -7.06, "screened hybrid": -7.5, "r²SCAN+rVV10": -6.71, "rev-vdW-DF2": -6.52, "r²SCAN+rVV10 with spin–orbit coupling": -6.64}, "static_screening_length_in_r²SCAN+rVV10_Å": 101.8, "carriers_trapped_by_the_perfect_sheet": {"about": "In the same cells and methods, the sheet with no defect was searched for a pair of holes or of electrons that traps itself, from joined atoms and broken bonds, and in HSE06 for a single carrier, from a few distortions. A positive depth means that they are lower trapped than in the band, and a negative one that the state is metastable. No barrier to trapping was calculated, and none of this was checked against a measurement.", "states": [{"carriers": "two holes", "structure_in_HSE06": "Of the host's atoms, these have drawn together: S–S from 3.65 to 2.09 Å. Of the host's atoms, these have drawn apart: Hf–S from 2.55 to 3.66 Å (×2). The sheet bends by 0.2 Å across the cell.", "transition": "(+2/0)", "above_the_valence_band_eV": {"HSE06": -0.27, "screened hybrid": 0.06, "r²SCAN+rVV10": -0.7}}]}, "formation_energy_eV_per_formula_unit": {"HSE06": -5.32, "r²SCAN+rVV10": -5.21, "rev-vdW-DF2": -4.72}}, "formation_energy_when_neutral_eV": {"caution": "Some of these results are doubtful; see the notes after them.", "from Cl₂ gas and α-S": {"HSE06": 0.45, "r²SCAN+rVV10": -0.35, "rev-vdW-DF2": -0.59}, "on the two limits": "They are lower bounds, since a guest's own compounds with the host's elements may form first, which can raise them by several eV.", "Hf-rich, with Cl from Cl₂ gas": {"HSE06": -4.86, "r²SCAN+rVV10": -5.56, "rev-vdW-DF2": -5.31}, "S-rich, with Cl from Cl₂ gas": {"HSE06": 0.45, "r²SCAN+rVV10": -0.35, "rev-vdW-DF2": -0.59}, "notes_on_the_results": {"caution": ["A carrier spreads over the cell, so this value depends on the cell's size. In r²SCAN+rVV10 it moves by +0.15 eV from Γ to the zone's boundary."]}}, "energy_to_part_it_into_its_two_neutral_defects_eV": {"HSE06": -0.1, "r²SCAN+rVV10": -0.11, "rev-vdW-DF2": -0.1}, "charge_with_the_Fermi_level_at_mid_gap": {"HSE06": "+2", "screened hybrid": "+2", "r²SCAN+rVV10": "+2", "rev-vdW-DF2": "+2 or +1"}, "charges_stable_within_the_gap": {"HSE06": [2, 1, 0], "screened hybrid": [2, 1, 0]}, "charge_transition_levels": [{"transition": "(+2/+1)", "caution": "Some of these results are doubtful; see the notes after them.", "from_the_vacuum_eV": {"HSE06": -5.52, "screened hybrid": -5.5, "r²SCAN+rVV10": -5.68, "rev-vdW-DF2": -5.89, "r²SCAN+rVV10 with spin–orbit coupling": -5.68}, "above_the_valence_band_eV": {"HSE06": 1.54, "screened hybrid": 1.99, "r²SCAN+rVV10": 1.03, "rev-vdW-DF2": 0.63, "r²SCAN+rVV10 with spin–orbit coupling": 0.96}, "below_the_conduction_band_eV": {"HSE06": 0.64, "screened hybrid": 1.06, "r²SCAN+rVV10": 0.6, "rev-vdW-DF2": 0.59, "r²SCAN+rVV10 with spin–orbit coupling": 0.6}, "notes_on_the_results": {"caution": ["A carrier spreads over the cell, so this is a shallow, band-like level whose depth is mostly set by the cell's size, above all in the screened hybrid. In r²SCAN+rVV10 it moves by +0.03 eV from Γ to the zone's boundary."]}}, {"transition": "(+1/0)", "caution": "Some of these results are doubtful; see the notes after them.", "from_the_vacuum_eV": {"HSE06": -5.18, "screened hybrid": -5.15, "r²SCAN+rVV10": -5.34, "rev-vdW-DF2": -5.54, "r²SCAN+rVV10 with spin–orbit coupling": -5.34}, "above_the_valence_band_eV": {"HSE06": 1.88, "screened hybrid": 2.35, "r²SCAN+rVV10": 1.37, "rev-vdW-DF2": 0.98, "r²SCAN+rVV10 with spin–orbit coupling": 1.31}, "below_the_conduction_band_eV": {"HSE06": 0.3, "screened hybrid": 0.71, "r²SCAN+rVV10": 0.26, "rev-vdW-DF2": 0.25, "r²SCAN+rVV10 with spin–orbit coupling": 0.26}, "notes_on_the_results": {"caution": ["A carrier spreads over the cell, so this is a shallow, band-like level whose depth is mostly set by the cell's size, above all in the screened hybrid. In r²SCAN+rVV10 it moves by +0.06 eV from Γ to the zone's boundary."]}}], "agreement_of_the_methods": "HSE06, r²SCAN+rVV10 and rev-vdW-DF2 disagree on the sign of the formation energy from the elements, and span 1.04 eV, or 176% of the largest. HSE06, screened hybrid, r²SCAN+rVV10 and rev-vdW-DF2 agree on its charge at mid-gap, though a level lies close to there. From the vacuum, the 4 functionals' (+2/+1) levels span 0.39 eV, or 18% of HSE06's gap. From the vacuum, the 4 functionals' (+1/0) levels span 0.39 eV, or 18% of HSE06's gap.", "states": [{"charge": 2, "method": "HSE06", "net_spin_μB": 0, "structure": "One Cl lies on a site of S, with 3 Hf at 2.69 (×2) and 2.75 Å. One Cl lies on a site of S, with 3 Hf at 2.69 (×2) and 2.75 Å. The two sites are 3.55 Å apart. The Cl and the other Cl are 3.49 Å apart.", "Bader_charges_e": ["Cl -0.72", "Cl -0.72"], "one_electron_levels_in_the_gap_eV": {"HSE06": [], "r²SCAN+rVV10 with spin–orbit coupling": []}, "charge_correction_eV": 1.88, "nearest_atoms": ["Cl -0.89 0.51 1.41", "Cl 0.89 -0.51 -1.41", "Hf -1.02 -1.77 0.00", "Hf 1.02 1.77 0.00", "Hf 2.86 -1.65 0.12", "Hf -2.87 1.66 -0.13", "S -0.88 2.59 -1.42", "S -2.68 -0.53 -1.42", "S 0.88 -2.59 1.42", "S 2.68 0.53 1.42", "S -2.73 3.66 1.38", "S 2.72 -3.66 -1.38", "S 4.53 -0.53 -1.38", "S -4.53 0.53 1.38", "S -2.76 -2.64 1.44", "S 0.91 3.72 1.43", "S 2.76 2.65 -1.44", "S -0.91 -3.72 -1.43"]}, {"charge": 1, "method": "HSE06", "net_spin_μB": 1, "structure": "One Cl lies on a site of S, with 3 Hf at 2.69 (×2) and 2.75 Å. One Cl lies on a site of S, with 3 Hf at 2.69 (×2) and 2.74 Å. The two sites are 3.55 Å apart. The Cl and the other Cl are 3.50 Å apart.", "Bader_charges_e": ["Cl -0.73", "Cl -0.73"], "electrons_spread_over_the_cell": 1, "one_electron_levels_in_the_gap_eV": {"HSE06": [], "r²SCAN+rVV10 with spin–orbit coupling": []}, "charge_correction_eV": 0.5, "nearest_atoms": ["Cl -0.89 0.51 1.42", "Cl 0.89 -0.51 -1.41", "Hf -1.02 -1.78 0.01", "Hf 1.03 1.77 0.01", "Hf -2.86 1.65 -0.11", "Hf 2.86 -1.65 0.12", "S 0.88 -2.59 1.43", "S 2.68 0.53 1.43", "S -0.88 2.59 -1.41", "S -2.68 -0.53 -1.41", "S 2.73 -3.66 -1.39", "S 4.53 -0.53 -1.39", "S -2.73 3.66 1.39", "S -4.54 0.53 1.39", "S 2.76 2.64 -1.45", "S -0.91 -3.71 -1.45", "S -2.77 -2.65 1.44", "S 0.91 3.72 1.44"]}, {"charge": 0, "method": "HSE06", "net_spin_μB": 2, "structure": "One Cl lies on a site of S, with 3 Hf at 2.70 (×2) and 2.74 Å. One Cl lies on a site of S, with 3 Hf at 2.70 (×2) and 2.74 Å. The two sites are 3.55 Å apart. The Cl and the other Cl are 3.50 Å apart.", "largest_moments_μB": ["Hf 0.07", "Hf 0.07", "Hf 0.07", "Hf 0.07", "Hf 0.06", "Hf 0.06", "Hf 0.06"], "Bader_charges_e": ["Cl -0.73", "Cl -0.73"], "electrons_spread_over_the_cell": 2, "one_electron_levels_in_the_gap_eV": {"HSE06": [], "r²SCAN+rVV10 with spin–orbit coupling": []}, "nearest_atoms": ["Cl -0.89 0.51 1.42", "Cl 0.89 -0.51 -1.42", "Hf -1.03 -1.78 0.00", "Hf 1.03 1.78 0.00", "Hf -2.86 1.65 -0.11", "Hf 2.86 -1.65 0.11", "S -2.69 -0.53 -1.41", "S -0.88 2.59 -1.42", "S 0.88 -2.59 1.42", "S 2.69 0.53 1.42", "S 2.73 -3.66 -1.40", "S 4.54 -0.53 -1.40", "S -2.73 3.66 1.40", "S -4.54 0.54 1.40", "S -0.91 -3.72 -1.45", "S 0.91 3.72 1.45", "S 2.76 2.65 -1.45", "S -2.76 -2.65 1.46"], "next_states_found": [{"higher_by_eV": {"HSE06": 0.04}, "net_spin_μB": 0, "structure": "One Cl lies on a site of S, with 3 Hf at 2.70 (×2) and 2.75 Å. One Cl lies on a site of S, with 3 Hf at 2.69 (×2) and 2.74 Å. The two sites are 3.55 Å apart. The Cl and the other Cl are 3.49 Å apart."}]}], "run_times": ["r²SCAN+rVV10 single point in our DFT code (36 atoms): 14 s on 4 vCPUs (AMD EPYC).", "r²SCAN+rVV10 rough relaxations of the search, up to eight in turn, in our DFT code, 14 runs (36 atoms): 63 to 625 s each on 4 vCPUs (AMD EPYC 9755).", "relaxations with a learned potential, and not DFT (36 atoms): 2 s on one shared H100.", "r²SCAN+rVV10 single point in our DFT code, 5 runs (108 atoms): 43 to 234 s each on 16 vCPUs (AMD EPYC, AMD EPYC 9755).", "r²SCAN+rVV10 relaxation in our DFT code, 8 runs (108 atoms): 147 to 709 s each on 16 vCPUs (AMD EPYC 9755).", "HSE06 single point in our DFT code (108 atoms): 17 s on one H200.", "HSE06 relaxation in our DFT code, 4 runs (108 atoms): 13 to 19 s each on one H100.", "HSE06 search for a lower electronic state in our DFT code, 4 runs (108 atoms): 37 to 94 s each on one H100.", "r²SCAN+rVV10 search for a lower electronic state in our DFT code, 4 runs (108 atoms): 511 to 2,360 s each on 16 vCPUs (AMD EPYC 9755).", "screened hybrid single point in our DFT code (108 atoms): 38 s on one H200.", "screened hybrid single point with a search for a lower electronic state in our DFT code, 3 runs (108 atoms): 44 to 156 s each on one H100.", "rev-vdW-DF2 single point in our DFT code (108 atoms): 30 s on 16 vCPUs (AMD EPYC).", "rev-vdW-DF2 relaxation with a search for a lower electronic state in our DFT code, 3 runs (108 atoms): 145 to 409 s each on 16 vCPUs (AMD EPYC 9755).", "r²SCAN+rVV10 spin–orbit single point in our DFT code (108 atoms): 22 s on one H100.", "r²SCAN+rVV10 spin–orbit single point with a search for a lower electronic state in our DFT code, 3 runs (108 atoms): 21 to 37 s each on one H100."]}